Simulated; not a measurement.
{"step": "Si(CH3)3(OC(CH3)(CHC(CH3)(O)))* → Si(CH3)2(OC(CH3)(CHC(CH3)(O)))* + CH3*", "face": "Pt(111)", "about": "Part of a network of reactions for the thermal atomic layer deposition of Pt on itself. The slab was cut from the crystal at rev-vdW-DF2's lattice (a = 3.954 Å), and is 6.8 Å thick, with its lowest 50% of atoms held. In rev-vdW-DF2's tests of this slab with Cl, CO and an adatom, a finer k-mesh than the energies' moved an energy of adsorption by up to 0.02 eV (1.5%), a wider cell (where the site was the same) by 0.03 eV (1.7%), and more held layers by 0.04 eV (2.7%), where the percentages are of those energies' mean size.", "method": "Plane-wave PAW DFT in our DFT code. rev-vdW-DF2 made the structures and vibrations, from starts that learned potentials proposed, and r²SCAN+rVV10, optB88-vdW and RPBE are single points on those structures. optB88-vdW is close kin to rev-vdW-DF2, so their agreement shows little, and RPBE has no dispersion, so it binds large fragments too weakly. A star marks what is adsorbed. Each fragment is alone in its cell on a clean face, where a film that grows is crowded and rough. Energies are electronic, with no zero-point energy unless they say so. The slab is Pt100, with its lowest 50 atoms held, in a cell of 1.69 nm² by 27.5 Å, with a dipole correction. Its k-mesh is 2×2 shifted for structures and 2×2 shifted for energies, which are extrapolated from a Gaussian smearing of 0.2 eV. Each energy had a search for lower electronic states. rev-vdW-DF2's also tested for a magnet, and the other methods have spin only where it found one. Wavenumbers are with the slab held still, so by the reduced mass the stretch of a bond to one of its atoms is too low, by up to about half where that atom is much the lighter. Reactants and products are each at their lowest found, and apart, from runs that aren't among those timed here. For a metal complex that any cycle doses, a whole silane, H2, O2, O3 and N2O, that is only among the forms in which it lands from the gas. Free molecules and solids were relaxed in rev-vdW-DF2 too, in cells and meshes of their own, and each method has one cutoff for them and the slab. Atoms count as bonded within 1.22 times the sum of their covalent radii plus 0.1 Å, and hollows of different stacking aren't told apart.", "search": "The learned potential PET-MAD began 18 scans and 40 guesses with the bonds half made, and refined the lowest, which it also tried at 24 other places. Another learned potential climbed from 32 copies of the lowest tops. DFT tried 3 of the lowest paths, and a lower one may exist. Moves between sites and conformers are taken to be faster than the step. One calculator jumped between all these structures, which is the likely cause of any warning on its trajectory's energy.", "known_errors": ["Against 15 barriers of small molecules on Ru, Rh, Ir and NiAl, derived from measurements (three are those of functionals that match molecular beams, one of them RPBE), the mean absolute error was 0.41 eV (46% of the mean size) in rev-vdW-DF2, 0.50 (55%) in r²SCAN+rVV10, 0.35 (39%) in optB88-vdW and 0.16 (18%) in RPBE. On average rev-vdW-DF2 put the 7 from the gas 0.56 eV (77%) too low, the 5 splittings on the surface 0.29 eV (31%) too low and the 3 recombinations 0.28 eV (22%) too high. In rev-vdW-DF2, 29 differences between them of over 0.2 eV (0.87 on average) were 58% off, and 86% had the right sign. So rev-vdW-DF2 missed our pass mark (0.2 eV and 25%, with differences under 50% off and 85% right in sign). RPBE met it. Trends between faces are barely tested. No measured case had a halogen, a precursor or a large ligand, or was on Mo or a silicide.", "A random 162 steps were searched again on PET-MAD alone, about three times as hard and from another seed. In rev-vdW-DF2 its top was over 0.1 eV lower (about 14% of a typical barrier) in 24, and that much higher in 11. Only 10 of the lower ones were converged saddles that lead to the products, and those were at most 0.5 eV lower.", "As a test of the program alone, VASP made r²SCAN+rVV10 single points on the same structures for 1099 steps of smaller fragments without spin. Its barriers differed from our DFT code's by a mean 0.004 eV (0.6% of their mean size), and by at most 0.03."], "outcome": "The top is a saddle that was converged on DFT's forces, with a negative curvature along its mode. DFT relaxations from its two sides gave the structures before and after it. Those could stop at 0.05 eV/Å, so either may be a shelf and no true minimum.", "top_above_the_reactants_eV": {"rev-vdW-DF2": 1.12, "r²SCAN+rVV10": 1.02, "optB88-vdW": 1.22, "RPBE": 1.56, "range": "0.54 eV, 44% of their mean size (0.20 eV without RPBE)"}, "top_above_the_free_molecule_eV": {"rev-vdW-DF2": -0.69, "r²SCAN+rVV10": -1.3, "optB88-vdW": -0.7, "RPBE": 1.99, "range": "3.29 eV, 281% of their mean size (0.61 eV without RPBE)", "signs": "differ, but only by RPBE's"}, "reaction_energy_eV": {"rev-vdW-DF2": -1.11, "r²SCAN+rVV10": -1.31, "optB88-vdW": -1.05, "RPBE": -0.7, "range": "0.61 eV, 59% of their mean size (0.26 eV without RPBE)", "signs": "agree"}, "rates": {"about": "By transition-state theory, at kT/h over the highest in free energy of the top and the two sides, with no tunnelling, diffusion or count of equivalent paths. Where two fragments meet, a constant is per site, and is to be multiplied by both coverages. The adsorbate's atoms vibrate harmonically on a rigid slab, with imaginary modes and those under 50 cm⁻¹ raised to that, which understates the entropy of what is loosely bound.", "°C": [200, 300, 400], "forward": {"rev-vdW-DF2_zero_point_change_to_the_top_eV": -0.06, "rev-vdW-DF2_prefactor_over_the_top_at_300_°C_per_s": "1.8e+11", "log10_rate_constant_per_s": {"rev-vdW-DF2": [0.0, 1.9, 3.3], "r²SCAN+rVV10": [1.0, 2.8, 4.0], "optB88-vdW": [-1.1, 1.0, 2.5], "RPBE": [-4.8, -2.0, 0.0], "range": [5.8, 4.8, 4.0], "range_without_RPBE": [2.1, 1.8, 1.5]}}, "backward": {"rev-vdW-DF2_zero_point_change_to_the_top_eV": -0.07, "rev-vdW-DF2_prefactor_over_the_top_at_300_°C_per_s": "4.0e+11", "log10_rate_constant_per_s": {"rev-vdW-DF2": [-11.4, -7.4, -4.6], "r²SCAN+rVV10": [-12.4, -8.3, -5.3], "optB88-vdW": [-11.9, -7.8, -4.9], "RPBE": [-11.8, -7.7, -4.9], "range": [1.0, 0.9, 0.7], "range_without_RPBE": [1.0, 0.9, 0.7]}}, "from_the_gas": {"about": "Of an ideal gas that is trapped at every collision, and then either leaves or takes this step, on 15 sites a nm².", "collisions_per_site_and_s_at_10_Pa": [6200.0, 5600.0, 5200.0], "log10_chance_per_collision": {"rev-vdW-DF2": [-1.3, -2.6, -3.5], "r²SCAN+rVV10": [0.0, 0.0, 0.0], "optB88-vdW": [-1.3, -2.6, -3.5], "RPBE": [-29.8, -26.2, -23.6], "range": [29.8, 26.2, 23.6], "range_without_RPBE": [1.3, 2.6, 3.5]}}}, "in_rev-vdW-DF2": {"apart": {"Si(CH3)3(OC(CH3)(CHC(CH3)(O)))*": "O to 1 Pt; C to 1 Pt (×2)", "CH3*": "C to 1 Pt", "Si(CH3)2(OC(CH3)(CHC(CH3)(O)))*": "O to 1 Pt; C to 1 Pt (×2); Si to 1 Pt"}, "along_the_path": {"before": {"eV_against_the_top_on_the_structures_mesh": -1.14, "parting_Si15–C16_Å": 1.86, "bonded": "O to 1 Pt; C to 1 Pt (×2)"}, "top": {"eV_against_the_top_on_the_structures_mesh": 0.0, "parting_Si15–C16_Å": 2.09, "bonded": "O to 1 Pt; C to 1 Pt (×3); Si to 1 Pt; H to 1 Pt"}, "after": {"eV_against_the_top_on_the_structures_mesh": -0.57, "parting_Si15–C16_Å": 2.84, "bonded": "O to 1 Pt; C to 1 Pt (×2); Si to 1 Pt; C to 2 Pt; H to 1 Pt"}}, "at_the_top": {"bonds_to_the_slab_Å": {"O6–Pt(s)": [2.17], "C7–Pt(s)": [2.11], "C9–Pt(s)": [2.1], "Si15–Pt(s)": [2.74], "C16–Pt(s)": [2.18], "H18–Pt(s)": [1.95]}, "own_bonds_Å": {"C1–C5": 1.5, "C5–O6": 1.26, "C5–C7": 1.47, "C7–C9": 1.54, "C9–C10": 1.53, "C9–O14": 1.4, "O14–Si15": 1.66, "Si15–C16": 2.09, "C16–H18": 1.16, "Si15–C20": 1.87, "Si15–C24": 1.89}, "bader_charge_e": 0.22, "bader_charges_e": {"C1": 0.01, "C5": 0.84, "O6": -1.04, "C7": -0.06, "C9": 0.49, "C10": 0.02, "O14": -1.35, "Si15": 2.74, "C16": -0.56, "C20": -0.74, "C24": -0.67}, "work_function_eV": {"clean": 5.94, "with_it": 4.7}, "d_band_centre_of_the_bonded_atoms_when_clean_eV": -2.17, "largest_move_of_a_slab_atom_Å": 0.49, "wavenumbers_cm-1": "157i 58 63 87 92 96 118 136 155 169 178 198 203 219 236 246 260 279 296 303 327 358 372 389 454 481 515 580 615 637 642 668 698 717 749 766 805 818 845 890 947 980 989 995 1019 1080 1115 1178 1204 1231 1243 1299 1308 1313 1335 1337 1371 1381 1395 1396 1408 1411 1415 1416 1499 2186 2873 2881 2898 2935 2938 2945 2959 2984 2994 3003 3008 3014 3020 3027 3056", "structure_Å": "C1 0.00 0.00 3.63; H2 1.05 -0.27 3.76; H3 -0.09 1.06 3.35; H4 -0.55 -0.14 4.58; C5 -0.64 -0.84 2.57; O6 0.00 -1.85 2.15; C7 -2.00 -0.51 2.12; H8 -2.39 0.39 2.62; C9 -3.00 -1.68 2.21; C10 -4.31 -1.24 2.85; H11 -4.12 -1.03 3.92; H12 -5.07 -2.03 2.78; H13 -4.72 -0.33 2.37; O14 -2.46 -2.71 2.98; Si15 -2.54 -4.36 3.09; C16 -1.09 -5.66 2.33; H17 -0.25 -5.17 2.84; H18 -0.55 -6.49 1.73; H19 -1.64 -6.36 2.99; C20 -4.25 -5.10 3.15; H21 -4.68 -4.90 4.15; H22 -4.94 -4.68 2.40; H23 -4.23 -6.19 2.99; C24 -1.82 -4.48 4.83; H25 -1.78 -5.52 5.20; H26 -0.81 -4.05 4.88; H27 -2.47 -3.90 5.51; Pt(s) -0.33 -2.44 0.09; Pt(s) -1.76 0.06 0.11; Pt(s) -3.21 -2.30 0.22; Pt(s) -1.86 -4.80 0.47; Pt(s) -0.35 -7.23 -0.07"}}, "notes": ["Si(CH3)3(OC(CH3)(CHC(CH3)(O)))* is taken as it lands from the gas, with no full bond from its Si to the slab. A form with one may be much lower, and may be the one in which it lands on another face.", "Whatever has over nine atoms other than H is in a wider cell than the rest. Each energy is taken against its own cell's clean slab.", "In RPBE the reactant lies above the free molecule at this structure, so that method's rates here mean little."], "run_times": ["a search for a fragment's poses with the learned potential PET-MAD (127 atoms): 2,553 s on 16 vCPUs (Intel Xeon).", "a search for a step's saddles with the learned potential PET-MAD (127 atoms): 1,895 s on 16 vCPUs (AMD EPYC).", "rev-vdW-DF2 search for a saddle and its ends in our DFT code, with the learned potential PET-MAD choosing the steps, 2 runs (127 atoms): 2,549 to 3,722 s each on 16 vCPUs (AMD EPYC, Intel Xeon).", "rev-vdW-DF2 relaxation of a slab in our DFT code (100 atoms): 124 s on 16 vCPUs (Intel Xeon).", "rev-vdW-DF2 single point on a slab in our DFT code, with a search for lower electronic states, 3 runs (100 to 127 atoms): 143 to 1,096 s each on 16 vCPUs (AMD EPYC, Intel Xeon).", "r²SCAN+rVV10 single point on a slab in our DFT code, with a search for lower electronic states, 2 runs (100 to 127 atoms): 306 to 440 s each on 16 vCPUs (AMD EPYC, Intel Xeon).", "optB88-vdW single point on a slab in our DFT code, with a search for lower electronic states, 2 runs (100 to 127 atoms): 60 to 139 s each on 16 vCPUs (AMD EPYC, Intel Xeon).", "RPBE single point on a slab in our DFT code, with a search for lower electronic states, 2 runs (100 to 127 atoms): 131 to 179 s each on 16 vCPUs (Intel Xeon).", "searches for saddles and their ends with a learned potential, and not DFT (127 atoms): 27 s on one shared H100.", "rev-vdW-DF2 force constants of an adsorbate by finite differences in our DFT code, 5 runs (127 atoms): 1,668 to 4,262 s each on 16 vCPUs (AMD EPYC, Intel Xeon)."]}